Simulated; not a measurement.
{"formula": "Zn2MoO4(SeO3)", "space_group": "P2_1", "property": "the gap in a hybrid whose share of exact exchange follows the crystal's screening", "method": {"name": "a dielectric-dependent hybrid, starting from the crystal as relaxed in r²SCAN", "program": "dft", "run_in": "DD-r²SCANH with spin–orbit coupling", "in_general": "DD-r²SCANH is r²SCAN with a share 1/ε∞ of exact exchange at every range. Elements beyond Ni bring spin–orbit coupling, except beside some lanthanides. Zero-point motion, narrowing wide gaps by up to 1 eV, is omitted. Allowing for both, over 39 solids (Riemelmoser et al., 2026, Nat. Commun. 17, 8323) its mean error was 0.1 eV for gaps under 4.5 eV and 0.4 above. HSE06 rivals it only below 2 eV. The DFT code gives the permittivity and the levels, and our own scripts find the band edges among them.", "caveats": ["This hybrid has no fitted number, but its authors chose r²SCAN as its base by agreement with measured band gaps, and this crystal may have been among those compared."]}, "notes": ["The DFT code calculated the crystal as relaxed in r²SCAN, with no atom moved, in the dielectric-dependent hybrid DD-r²SCANH, which here is r²SCAN with 28.0% exact exchange at every range."], "structure": {"cell": {"a": 5.146, "b": 8.321, "c": 7.228, "beta": 98.66}, "sites": [["Zn", "2a", 0.0345, 0, 0.2726], ["Zn", "2a", 0.4394, 0.1767, 0.9853], ["Mo", "2a", 0.4272, 0.665, 0.4836], ["Se", "2a", 0.0391, 0.8783, 0.8854], ["O", "2a", 0.1664, 0.3426, 0.9512], ["O", "2a", 0.2043, 0.6993, 0.8799], ["O", "2a", 0.2206, 0.514, 0.5517], ["O", "2a", 0.2522, 0.846, 0.4498], ["O", "2a", 0.2594, 0.9773, 0.0489], ["O", "2a", 0.2946, 0.1869, 0.338], ["O", "2a", 0.478, 0.109, 0.7327]], "relaxed_in": "r²SCAN", "starting_structure": "a measured one from the Crystallography Open Database"}, "values": {"band_gap_by_DD-r²SCANH_in_eV": 6.58, "excess_of_the_least_direct_gap_over_the_band_gap_by_DD-r²SCANH_in_eV": 0, "electronic_permittivity_by_r²SCAN": 3.57}, "notes_on_the_results": {"notes": ["That share is the inverse of the electronic permittivity, which by perturbation theory in r²SCAN is 3.57, the mean of the principal values 3.50, 3.57 and 3.63.", "Band gap in DD-r²SCANH, with spin–orbit coupling: 6.58 eV, direct, at Γ. Without the coupling the band gap is the same. The change that the coupling makes was found on a coarser k-mesh."]}, "run_times": {"this_calculation": ["r²SCAN DFPT permittivity and Born charges with their ground state (22 atoms, 36 k-points, further k-points of its own for the field's response): 12 s on 16 vCPUs (AMD EPYC).", "r²SCAN-based global hybrid single point with band energies, 2 runs (22 atoms, bands at 7 k-points): 2.0 min (20 k-points) and 2.8 min (12 k-points) on 16 vCPUs.", "r²SCAN+SOC single point with band energies (22 atoms, 24 k-points, with a search for the band edges over many further k-points): 19 s on 16 vCPUs (AMD EPYC).", "r²SCAN-based global hybrid+SOC single point with band energies (22 atoms, 12 k-points, bands at 1 k-point): 4.3 min on 32 vCPUs (Intel Xeon).", "Together these used 3.7 vCPU-hours."]}}